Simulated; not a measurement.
{"formula": "Rb4Hg3F10", "space_group": "I4/mmm", "property": "Bader charges", "method": {"name": "r²SCAN, with Bader's analysis of the density", "program": "our DFT code", "known_error": "In our tests on over 100 crystals, our DFT code's and VASP's mean charges of an element differed by 0.01 e in the median, and by about 0.3 e at most, in perchlorates, where our DFT code's match a calculation with all the electrons."}, "notes": ["A Bader charge is not an oxidation state: in a salt it's usually smaller, and in an alloy it also counts how the atoms share the space.", "Our own script averages the atoms' charges, and gives any maximum of the density on a bond between two like atoms of a non-metal or metalloid to those atoms.", "The values leave out spin–orbit coupling.", "The remaining notes are on the crystal's structure and ground state.", "The gap of a halide in r²SCAN is typically 25 to 35% too narrow, by our tests.", "With spin–orbit coupling a gap in r²SCAN is usually too narrow, so it needn't be nearer the real one than the gap without."], "structure": {"cell": {"a": 4.559, "c": 31.697}, "sites": [["Rb", "4e", 0, 0, 0.2989], ["Rb", "4e", 0, 0, 0.4304], ["Hg", "2a", 0, 0, 0], ["Hg", "4e", 0, 0, 0.1431], ["F", "4c", 0, 0.5, 0], ["F", "4e", 0, 0, 0.0714], ["F", "4e", 0, 0, 0.2136], ["F", "8g", 0, 0.5, 0.1397]], "relaxed_in": "r²SCAN", "starting_structure": "a calculated one from the Alexandria database"}, "values": {"mean_charges_e": {"Rb": 0.91, "Hg": 1.3, "F": -0.76}, "mean_basin_volumes_Å3": {"Rb": 27.1, "Hg": 17.4, "F": 16.5}}, "ground_state": {"method": "r²SCAN", "program": "our DFT code", "energy_above_hull_meV_per_atom": 6, "magnetic_order": "none"}, "run_times": {"this_property": ["Our DFT code, r²SCAN single point with Bader charges (17 atoms, 128 k-points): 29 s on 4 vCPUs (Intel Xeon)."]}}